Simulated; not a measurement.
{"formula": "InIBr", "space_group": "C2", "property": "refractive index and optical absorption", "method": {"name": "r²SCAN+rVV10 by independent particles, moved to HSE06's gap, without excitons, local fields, phonons or spin–orbit coupling", "program": "dft", "known_error": "In our tests on 54 crystals with direct gaps over 1.2 eV, it missed the refractive index measured below the gap by 3% on average, while Abbe numbers were about a quarter too high, and absorption near the edge was often only half the measured."}, "notes": ["If p, d or f levels of I form a band edge, spin–orbit coupling mixes them, which can brighten a weak or forbidden transition, though not one that parity forbids.", "The onsets share the error of HSE06's gap. In our tests on 31 oxides and halides of Zn, Cd, Ga, In, Ge, Sn or Sb, HSE06's gap was nearly always narrower than the measured one, by 0.55 eV on average.", "Coordinates of k are in the reciprocal axes of the conventional cell.", "The remaining notes are on the crystal's structure and ground state.", "The gap of a halide in r²SCAN+rVV10 is typically 25 to 35% too narrow, by our tests."], "caution": "Some of these results are doubtful; see the notes after them.", "structure": {"cell": {"a": 10.873, "b": 7.976, "c": 6.895, "beta": 126.9}, "sites": [["In", "2a", 0, -0.0434, 0], ["In", "2b", 0, 0.5, 0.5], ["I", "4c", 0.1672, 0.3182, 0.9162], ["Br", "4c", 0.1757, 0.6782, 0.4551]], "relaxed_in": "r²SCAN+rVV10", "starting_structure": "a calculated one from the Alexandria database"}, "values": {"refractive_index_at_long_wavelengths": 2.12, "electronic_permittivity": 4.51, "refractive_index_at_589_nm": 2.25, "refractive_index_at_589_nm_by_polarisation": {"along b": 2.23, "at 3° from a": 2.26, "nearly perpendicular to the ab plane": 2.26}, "birefringence_at_long_wavelengths": 0.034, "birefringence_at_589_nm": 0.035, "abbe_number": 11, "onset_of_direct_absorption_at_1_per_μm_eV": 3.22, "onset_above_band_gap_eV": 0.4, "onset_of_direct_absorption_at_10_per_μm_eV": 3.37, "direct_absorption_at_589_nm_per_μm": 0, "efficiency_of_an_ideal_solar_cell_0.5_μm_thick_by_direct_absorption_percent": 2.3}, "ground_state": {"method": "r²SCAN+rVV10", "program": "dft", "energy_above_hull_meV_per_atom": 48, "magnetic_order": "none"}, "notes_on_the_results": {"notes": ["Every transition is moved up by 0.51 eV, which makes the least direct gap 3.20 eV, as in HSE06. The band gap in HSE06 is 2.82 eV, and without phonons nothing is absorbed between the two.", "The transition across r²SCAN+rVV10's least direct gap, at a point near k = (0.77, 0, −0.58), is weak: its Kane energy 2|p|²/m is 0.39 eV, as a mean over polarisations. The first transition at that point whose mean Kane energy is 1 eV or more lies 0.92 eV higher.", "The polarisations' onsets lie close together: their spread, from where one reaches 1 per μm to where all do, is 0.06 eV.", "Up to 10 eV, the mean ε₂, smoothed by 0.1 eV, has peaks of 6.0 at 4.7 eV and 5.9 at 6.0 eV.", "Sunlight (AM1.5G) offers 2.9 mA/cm² above the band gap of 2.82 eV, of which a film 500 nm thick on a mirror, with no reflection at its front, absorbs 1.0 by direct transitions. With only the radiative loss of a perfect absorber with that gap, a film's efficiency would be 2.3%. With so indirect a gap a real film also absorbs with a phonon's help, as silicon does, and could be far more efficient.", "Spin–orbit coupling, which is left out, narrows the least direct gap by 0.18 eV, and may move the onsets by as much.", "The remaining notes are on the crystal's structure and ground state.", "The crystal's relaxation moved far from the starting structure.", "Another structure of this formula, one from Alexandria in space group C2 too but with its atoms arranged differently, lies 7 meV per atom below the crystal."]}, "run_times": {"this_property": ["HSE06 single point with band energies (6 atoms, 48 k-points, bands at 6 k-points): 27 s on 16 vCPUs (Intel Xeon).", "r²SCAN+rVV10 single point with independent-particle optics (6 atoms, 72 k-points, 78 bands, k·p interpolation between the k-points): 83 s on 4 vCPUs (Intel Xeon).", "r²SCAN+rVV10 single point with independent-particle optics (6 atoms, 72 k-points, 1 k-point for the optics, 17 empty bands): 56 s on 4 vCPUs (Intel Xeon).", "Together these used 16 vCPU-minutes."]}}